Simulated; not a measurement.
{"material": "amorphous SiO₂/largely crystalline HfO₂ with an oxide layer of 75% P and 25% Nd", "family": "dipole layers between amorphous silica and largely crystalline hafnia", "design": {"dopant": "P", "codopant": "Nd", "share": 25}, "added_cations_1e14_per_cm2": {"Nd": 1.81, "P": 5.44}, "method": "Learned potentials made this structure. NEP89 quenched the two films, and PET-MAD relaxed them, and then, with every mass set to 25 u, melted the middle of the stack at 5000 K, held it at 3200 K for 4.5 ps, cooled it to 1400 K in 9 ps and then to 100 K, and relaxed it. r²SCAN in our DFT code at 500 eV (PAW, Γ point, dipole correction) then relaxed it for up to 12 steps, towards 0.12 eV/Å. Atoms tagged 0 stayed where the potentials put them, and those tagged 2 moved as one body. The undoped stacks' and crystalline oxides' values were calculated beforehand in our DFT code, with the same PAW files. A threshold shift is the vacuum step of a blank, which is the same stack with a layer of HfO₂, less this stack's. The learned potential is poor for open 4f shells, so it melted La in place of Nd, and only the DFT relaxation tells the two apart. There Nd is trivalent, with its 4f electrons held in the core, so their levels are left out of the gap. In trials with P alone, no chain of bonds joined the silica to the hafnia in 3 of 16 cells. The shift of such a cell is that of two separate faces with the oxide between them, and not of a bonded gate stack.", "check_against_measurements": "This method missed its check: for six elements, differences between mean shifts were 0.32 V off, where 0.25 was allowed and predicting no change gives 0.44. That supports a large change's direction, and not its size. The other quantities are unchecked. No measured shift was compared for Nd. No measured shift was compared for P.", "limits": "There is no silicon channel, gate metal or fixed charge, and the layer was put at the interface by hand. The potentials have no explicit long-range electrostatics. PET-MAD's energies favour large dipoles more than r²SCAN's do, so it probably exaggerates differences between layers. The slab's free faces can set its gap. The melt's height is fixed by an assumed volume for each oxide, which the added thickness mostly repeats.", "note": "This is one small glass. Its step scatters from glass to glass by 0.6 to 1.2 V, depending on the layer, so only the mean of many is a prediction. A state's shares are as our DFT code divides it among the atoms, and another division would give other shares.", "caution": "Some of these results are doubtful; see the notes after them.", "zero_of_the_shifts": "The blank only adds HfO₂ to HfO₂, which should shift nothing, yet its vacuum step lies 0.26 ± 0.05 V from that of the stack with no layer, for an unknown cause. So the zero of these shifts is unsure by about that much, and those from the blank were mostly more negative than the measured ones.", "threshold_shift_of_all_cells_V": {"mean": -0.706, "standard_error": 0.099, "cells": 126, "mean_from_the_stack_with_no_layer": -0.432}, "r2SCAN": {"vacuum_step_hafnia_less_silica_eV": -1.074, "slab_gap_eV": 4.027, "highest_filled_state_shares": {"Si": 0.0, "O": 0.94, "Hf": 0.03, "P": 0.01, "Nd": 0.02}, "lowest_empty_state_shares": {"Si": 0.0, "O": 0.39, "Hf": 0.59, "P": 0.0, "Nd": 0.01}, "threshold_shift_V": -0.767, "largest_force_left_eV_per_angstrom": 0.089, "dopants": {"Nd": {"effective_coordination_number": 4.19, "oxygen_bond_angstrom": 2.318, "share_of_its_oxygens_on_Si": 0.22, "share_of_its_oxygens_on_Hf": 0.33}, "P": {"effective_coordination_number": 3.95, "oxygen_bond_angstrom": 1.535, "share_of_its_oxygens_on_Si": 0.17, "share_of_its_oxygens_on_Hf": 0.61}}, "Si_O_Si_bridges": 44, "oxygens_on_one_Si": 8, "O_O_bonds": 0}, "structure_from_the_learned_potentials": {"cell_angstrom": [10.5, 10.5, 30.0], "elements": "Si O O O O Si Si O O O Si O Si O O Si Si O Si Si O O O O O O O Si O O Si O O O O O O O Si O Si Si O O Si O Si O O O O Si O O O O Si O O O Si O O Si O O Si O O Si Si Si O O O O Hf O O Hf Hf O O O O O Hf O O O O O Hf O O O Hf O O O O O O Hf O O Hf Hf Hf O O O O O Hf O O Hf Hf Hf O O Hf O O Hf O O O O Hf Hf O O Hf O Hf O Hf Hf O Hf Hf O P O O O O O Nd O O O O P O O O P P Nd O O P O O P O O", "tags": "11111010010010001101010101001101001111001001101010010010000111100101101111211121121112111212112221221111212212122111111222222121212211222212222211111111111111111111111111", "positions_angstrom": [[9.894, 2.465, 12.276], [6.815, 8.938, 12.084], [2.761, 8.705, 10.033], [9.037, 9.841, 12.399], [8.83, 2.559, 13.512], [1.683, 9.349, 5.876], [9.237, 6.812, 9.623], [3.358, 4.165, 8.472], [4.925, 0.256, 5.634], [8.531, 8.108, 10.301], [9.61, 0.079, 6.06], [5.833, 0.377, 8.1], [3.876, 1.234, 11.14], [0.012, 7.313, 8.752], [5.95, 8.423, 5.304], [5.747, 9.278, 8.37], [7.921, 1.785, 9.988], [0.296, 3.782, 12.114], [7.364, 8.308, 6.148], [5.816, 2.901, 12.263], [2.105, 6.207, 7.719], [9.825, 5.933, 10.883], [8.967, 1.576, 5.882], [0.335, 1.184, 12.617], [4.511, 8.769, 7.425], [5.414, 8.533, 9.758], [7.072, 8.589, 7.732], [4.584, 9.181, 5.831], [7.789, 0.149, 10.176], [2.654, 0.356, 11.677], [1.116, 0.447, 8.181], [4.215, 2.536, 12.014], [8.209, 4.13, 6.572], [3.106, 8.949, 5.153], [0.273, 3.528, 17.43], [1.814, 5.803, 12.412], [6.681, 2.495, 10.897], [5.098, 0.174, 11.27], [8.014, 2.541, 6.804], [8.266, 6.064, 8.473], [8.083, 9.384, 11.18], [0.682, 6.831, 7.348], [0.907, 7.991, 6.269], [0.895, 9.083, 11.93], [5.325, 9.43, 12.288], [1.533, 2.036, 8.166], [0.041, 10.116, 12.857], [8.243, 2.182, 8.376], [1.495, 4.958, 9.986], [2.145, 10.183, 7.188], [6.48, 2.259, 6.396], [1.836, 9.75, 10.826], [10.131, 0.107, 7.618], [10.202, 5.732, 6.692], [5.706, 4.401, 12.753], [7.892, 6.78, 5.979], [8.597, 5.654, 6.923], [3.987, 2.076, 7.206], [8.492, 9.428, 5.741], [7.676, 2.717, 16.06], [0.714, 5.187, 11.402], [3.792, 6.354, 9.895], [9.217, 2.249, 10.824], [5.31, 1.259, 6.838], [0.48, 10.253, 5.182], [3.611, 1.735, 9.662], [3.064, 2.584, 8.404], [0.984, 10.489, 9.705], [4.354, 8.116, 12.01], [2.675, 5.5, 9.039], [4.077, 7.859, 10.392], [8.976, 2.674, 15.152], [6.126, 1.803, 13.538], [5.937, 4.267, 19.414], [1.954, 9.289, 23.033], [8.442, 3.885, 19.176], [5.64, 1.024, 20.461], [5.273, 9.672, 19.957], [8.952, 9.289, 23.032], [1.883, 9.437, 20.31], [1.992, 6.54, 20.674], [3.704, 8.963, 24.846], [1.701, 0.642, 19.09], [1.495, 5.686, 18.899], [0.272, 0.195, 21.169], [1.949, 1.317, 22.832], [10.463, 4.385, 19.432], [0.222, 5.43, 21.207], [3.533, 5.226, 20.96], [5.453, 4.038, 23.032], [1.941, 3.371, 19.437], [8.954, 4.041, 23.035], [5.436, 7.942, 20.667], [4.055, 2.404, 20.468], [3.702, 1.27, 24.786], [0.202, 6.522, 24.797], [3.704, 10.402, 23.315], [9.389, 1.204, 18.623], [7.203, 6.521, 24.791], [1.954, 4.041, 23.03], [9.284, 6.3, 19.16], [0.465, 8.058, 20.926], [3.26, 0.153, 21.202], [0.608, 1.254, 17.392], [0.206, 3.711, 24.845], [7.404, 7.978, 20.828], [5.452, 7.817, 24.422], [0.202, 10.404, 23.316], [7.724, 0.901, 17.31], [7.202, 3.711, 24.847], [7.236, 2.69, 20.912], [0.202, 8.965, 24.845], [8.95, 1.317, 22.835], [7.867, 9.491, 17.646], [3.873, 4.01, 19.292], [5.056, 10.038, 13.796], [2.016, 8.141, 18.774], [9.031, 1.322, 20.675], [9.147, 7.128, 20.886], [8.952, 7.817, 24.423], [8.954, 6.568, 22.838], [3.704, 6.521, 24.794], [5.452, 2.566, 24.421], [5.45, 1.316, 22.836], [0.202, 1.271, 24.788], [1.974, 1.85, 20.745], [7.201, 8.962, 24.846], [3.349, 8.009, 20.981], [5.45, 6.564, 22.838], [7.39, 0.208, 21.224], [8.953, 2.566, 24.421], [1.952, 7.818, 24.426], [1.778, 4.998, 15.929], [4.564, 1.198, 15.552], [0.203, 5.156, 23.323], [5.454, 9.288, 23.03], [3.704, 5.155, 23.321], [7.204, 1.27, 24.793], [2.07, 6.835, 17.29], [7.203, 5.153, 23.32], [1.952, 6.568, 22.841], [1.953, 2.566, 24.418], [7.204, 10.404, 23.319], [3.703, 3.712, 24.846], [4.926, 6.705, 17.426], [7.49, 5.206, 21.129], [4.114, 2.883, 17.443], [9.411, 8.279, 15.557], [0.48, 9.823, 16.855], [9.779, 1.432, 15.851], [3.649, 5.191, 13.584], [3.931, 7.657, 16.733], [10.461, 2.773, 20.764], [9.995, 4.031, 15.155], [5.539, 7.202, 18.761], [5.706, 0.74, 14.584], [0.48, 9.801, 14.37], [1.403, 7.885, 15.673], [2.25, 1.759, 16.236], [0.339, 4.635, 16.306], [3.62, 2.417, 16.1], [8.134, 7.358, 17.328], [6.828, 0.239, 15.417], [3.724, 3.412, 14.967], [7.257, 4.04, 20.136], [6.424, 1.363, 18.675], [6.057, 6.3, 16.52], [0.265, 8.908, 15.63], [3.887, 5.596, 17.836], [10.255, 5.925, 16.841]]}, "structure_after_r2SCAN": {"cell_angstrom": [10.5, 10.5, 30.0], "elements": "Si O O O O Si Si O O O Si O Si O O Si Si O Si Si O O O O O O O Si O O Si O O O O O O O Si O Si Si O O Si O Si O O O O Si O O O O Si O O O Si O O Si O O Si O O Si Si Si O O O O Hf O O Hf Hf O O O O O Hf O O O O O Hf O O O Hf O O O O O O Hf O O Hf Hf Hf O O O O O Hf O O Hf Hf Hf O O Hf O O Hf O O O O Hf Hf O O Hf O Hf O Hf Hf O Hf Hf O P O O O O O Nd O O O O P O O O P P Nd O O P O O P O O", "tags": "11111010010010001101010101001101001111001001101010010010000111100101101111211121121112111212112221221111212212122111111222222121212211222212222211111111111111111111111111", "positions_angstrom": [[9.964, 2.565, 12.112], [6.848, 8.93, 12.052], [2.787, 8.649, 10.004], [9.054, 9.875, 12.41], [8.93, 2.691, 13.35], [1.683, 9.349, 5.876], [9.227, 6.836, 9.619], [3.358, 4.165, 8.472], [4.925, 0.256, 5.634], [8.55, 8.163, 10.264], [9.61, 0.079, 6.06], [5.833, 0.377, 8.1], [3.894, 1.198, 11.112], [0.012, 7.313, 8.752], [5.95, 8.423, 5.304], [5.747, 9.278, 8.37], [7.905, 1.847, 9.967], [0.42, 3.839, 12.031], [7.364, 8.308, 6.148], [5.764, 3.019, 12.121], [2.105, 6.207, 7.719], [9.812, 5.978, 10.889], [8.967, 1.576, 5.882], [0.363, 1.238, 12.327], [4.511, 8.769, 7.425], [5.436, 8.502, 9.743], [7.072, 8.589, 7.732], [4.584, 9.181, 5.831], [7.83, 0.216, 10.213], [2.72, 0.262, 11.672], [1.116, 0.447, 8.181], [4.202, 2.503, 11.976], [8.209, 4.13, 6.572], [3.106, 8.949, 5.153], [0.697, 3.756, 17.11], [1.84, 5.948, 12.33], [6.631, 2.574, 10.768], [5.142, 0.161, 11.176], [8.014, 2.541, 6.804], [8.266, 6.064, 8.473], [8.116, 9.421, 11.174], [0.682, 6.831, 7.348], [0.907, 7.991, 6.269], [0.867, 9.066, 11.851], [5.372, 9.462, 12.243], [1.533, 2.036, 8.166], [0.083, 10.204, 12.717], [8.243, 2.182, 8.376], [1.467, 5.005, 9.946], [2.145, 10.183, 7.188], [6.48, 2.259, 6.396], [1.873, 9.7, 10.793], [10.131, 0.107, 7.618], [10.202, 5.732, 6.692], [5.591, 4.549, 12.487], [7.892, 6.78, 5.979], [8.597, 5.654, 6.923], [3.987, 2.076, 7.206], [8.492, 9.428, 5.741], [7.898, 2.951, 15.879], [0.736, 5.281, 11.372], [3.819, 6.321, 9.902], [9.203, 2.428, 10.709], [5.31, 1.259, 6.838], [0.48, 10.253, 5.182], [3.585, 1.7, 9.644], [3.064, 2.584, 8.404], [1.027, 10.469, 9.69], [4.391, 8.129, 12.011], [2.675, 5.5, 9.039], [4.11, 7.827, 10.392], [9.172, 2.888, 14.952], [6.241, 1.961, 13.366], [6.334, 4.593, 19.048], [2.352, 9.61, 22.668], [8.823, 4.219, 18.783], [5.954, 1.261, 20.142], [5.652, 9.9, 19.635], [9.35, 9.61, 22.667], [2.312, 9.769, 19.905], [2.394, 6.849, 20.345], [4.102, 9.283, 24.481], [2.076, 1.018, 18.733], [1.839, 6.078, 18.535], [0.681, 0.532, 20.811], [2.347, 1.637, 22.467], [10.825, 4.741, 19.069], [0.602, 5.771, 20.845], [3.993, 5.609, 20.602], [5.851, 4.358, 22.667], [2.316, 3.814, 19.232], [9.352, 4.362, 22.67], [5.799, 8.158, 20.283], [4.425, 2.728, 20.169], [4.1, 1.591, 24.421], [0.6, 6.843, 24.431], [4.102, 10.722, 22.95], [9.684, 1.441, 18.311], [7.601, 6.842, 24.426], [2.352, 4.361, 22.665], [9.631, 6.656, 18.831], [0.884, 8.399, 20.486], [3.679, 0.486, 20.822], [0.882, 1.479, 17.092], [0.603, 4.032, 24.48], [7.759, 8.265, 20.492], [5.85, 8.137, 24.057], [0.6, 10.724, 22.951], [8.005, 1.069, 17.039], [7.599, 4.032, 24.482], [7.629, 2.999, 20.531], [0.6, 9.285, 24.48], [9.348, 1.638, 22.47], [8.192, 9.678, 17.399], [4.282, 4.293, 18.988], [5.172, 10.177, 13.714], [2.542, 8.516, 18.336], [9.388, 1.628, 20.333], [9.537, 7.501, 20.542], [9.35, 8.138, 24.057], [9.352, 6.889, 22.473], [4.102, 6.841, 24.429], [5.85, 2.886, 24.056], [5.848, 1.637, 22.47], [0.6, 1.591, 24.423], [2.31, 2.196, 20.408], [7.599, 9.283, 24.481], [3.718, 8.338, 20.626], [5.848, 6.885, 22.473], [7.754, 0.518, 20.873], [9.351, 2.886, 24.056], [2.35, 8.139, 24.06], [2.042, 5.263, 15.493], [4.86, 1.374, 15.469], [0.601, 5.476, 22.958], [5.852, 9.608, 22.664], [4.102, 5.475, 22.955], [7.601, 1.59, 24.427], [2.484, 7.146, 16.953], [7.601, 5.473, 22.955], [2.349, 6.889, 22.476], [2.351, 2.886, 24.052], [7.602, 10.724, 22.953], [4.1, 4.032, 24.48], [5.323, 6.908, 17.005], [7.887, 5.506, 20.768], [4.311, 3.101, 17.216], [9.697, 8.445, 15.31], [0.715, 10.011, 16.659], [10.001, 1.644, 15.608], [3.687, 5.431, 13.502], [4.349, 7.793, 16.187], [10.795, 3.098, 20.375], [10.242, 4.209, 14.881], [5.892, 7.507, 18.314], [5.906, 0.887, 14.419], [0.681, 10.085, 14.205], [1.702, 8.154, 15.381], [2.506, 1.946, 15.916], [0.637, 4.849, 15.97], [3.88, 2.606, 15.864], [8.452, 7.533, 17.031], [7.102, 0.394, 15.149], [4.039, 3.584, 14.735], [7.654, 4.348, 19.766], [6.697, 1.607, 18.36], [6.486, 6.45, 16.173], [0.52, 9.128, 15.415], [4.262, 5.843, 17.466], [10.519, 6.095, 16.549]]}, "notes_on_the_results": {"known_limit": "Where our DFT code holds a lanthanide's 4f shell in the core, it uses pslibrary's PAW files with an added f projector. That projector was set by agreement with VASP, so a repeat in VASP isn't wholly independent. "}, "run_times": ["melt and quench of 2 cells with the learned potential PET-MAD, 64 runs (170 atoms): 2,519 to 5,143 s each on 4 vCPUs (AMD EPYC, Intel Xeon).", "r²SCAN relaxation in our DFT code, 127 runs (170 atoms): 147 to 1,183 s each on 16 vCPUs (AMD EPYC, Intel Xeon).", "HSE06 single point in our DFT code, 4 runs (170 atoms): 701 to 963 s each on 16 vCPUs (Intel Xeon).", "r²SCAN relaxation in our DFT code (170 atoms): 905 s on 16 vCPUs (Intel Xeon)."]}